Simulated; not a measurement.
{"formula": "YHfIrO6", "space_group": "P-31c", "property": "altermagnetism and spin splitting", "method": {"name": "r²SCAN", "program": "dft", "known_error": "Its classing of a given order agreed with a second analysis for all 137 antiferromagnets in our tests, so it is as sure as the calculated order and structure."}, "notes": ["The values leave out spin–orbit coupling.", "The remaining notes are on the crystal's structure and ground state.", "The magnetic orders were compared without spin–orbit coupling, which is strong on Ir, and can change which is lowest.", "r²SCAN can choose the wrong magnetic order, or give one to a crystal that really has none."], "caution": "The crystal's structure or ground state is in some doubt; see the notes after the results.", "structure": {"cell": {"a": 5.251, "c": 9.773}, "sites": [["Y", "2b", 0, 0, 0], ["Hf", "2c", "1/3", "2/3", 0.25], ["Ir", "2d", "2/3", "1/3", 0.25], ["O", "12i", 0.0161, 0.3604, 0.6375]], "relaxed_in": "r²SCAN", "starting_structure": "a calculated one from the Alexandria database"}, "values": {"is_altermagnet": false, "largest_spin_moment_within_a_sphere_μB": 0.81}, "ground_state": {"method": "r²SCAN", "program": "dft", "energy_above_hull_meV_per_atom": 95, "magnetic_order": "antiferromagnetic"}, "notes_on_the_results": {"notes": ["In the calculated order, spins are parallel out to 5.25 Å, and opposed in all of the Ir–Ir pairs at 5.75 Å and in all at 7.79 Å. The real crystal's pattern can be another.", "It isn't an altermagnet, since an inversion takes one spin's atoms to the other's, which makes the two spins' bands the same at every k-point. None of the orders that were searched is one.", "The remaining notes are on the crystal's structure and ground state.", "A distortion to a lower symmetry strains the crystal by up to 0.7% and shifts atoms by up to 0.06 Å, which is averaged out in the structure that is given.", "Without a U, the gap in r²SCAN of a compound with moments on an open d shell can be several times too narrow.", "By the formula's charges, its Ir has four 5d electrons, and in an octahedron spin–orbit coupling usually leaves such an ion with no moment (J = 0). So the real crystal may well have no moments on Ir, and no order of them. In our tests K₂OsBr₆ and Ba₂YIrO₆ kept their moments even with the coupling, though both are really non-magnetic (Warzanowski et al., doi:10.1103/PhysRevB.108.125120, 2023; and Hammerath et al., arXiv:1707.06027, 2017)."]}}